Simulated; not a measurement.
{"formula": "AlSnS2", "space_group": "C2/c", "property": "electric field gradients and quadrupole couplings", "method": {"name": "r²SCAN+rVV10", "program": "dft", "known_error": "In our tests on 74 crystals, 83 quadrupole couplings of various elements lay typically 10% from the measured ones, and within 25% four times in five, though small ones can be far off."}, "notes": ["The gradients are for atoms at rest. Vzz is the tensor's principal value of largest size. A coupling is the size of eQVzz/h, for the isotope's tabulated quadrupole moment Q (Stone, IAEA, INDC(NDS)-0833, 2021). A site's number counts its element's sites in the structure's order.", "Spin–orbit coupling is left out, which can move the gradients at and beside Sn. In our tests it moved some heavy elements' by next to nothing, and Bi's in Bi₂Se₃ by over half."], "caution": "Some of these results are doubtful; see the notes after them.", "values": {"sites": {"Al1": {"Vzz_1e21_V_per_m2": 0.49, "asymmetry": 0.97, "Vzz_axis": "at 57° to its shortest bond (to S)", "isotope": "27Al", "quadrupole_coupling_size_MHz": 1.74, "highest_NQR_line_MHz": 0.462}, "Al2": {"Vzz_1e21_V_per_m2": -1.37, "asymmetry": 0.56, "Vzz_axis": "towards a neighbouring S", "isotope": "27Al", "quadrupole_coupling_size_MHz": 4.85, "highest_NQR_line_MHz": 1.38}, "Sn1": {"Vzz_1e21_V_per_m2": -27.2, "asymmetry": 0.6}, "Sn2": {"Vzz_1e21_V_per_m2": -7.41, "asymmetry": 0.6}, "S1": {"Vzz_1e21_V_per_m2": -2.23, "asymmetry": 0.48, "isotope": "33S", "quadrupole_coupling_size_MHz": 3.75, "highest_NQR_line_MHz": 1.94}, "S2": {"Vzz_1e21_V_per_m2": 4.21, "asymmetry": 0.82, "isotope": "33S", "quadrupole_coupling_size_MHz": 7.06, "highest_NQR_line_MHz": 3.91}, "S3": {"Vzz_1e21_V_per_m2": -3.93, "asymmetry": 0.25, "isotope": "33S", "quadrupole_coupling_size_MHz": 6.6, "highest_NQR_line_MHz": 3.33}, "S4": {"Vzz_1e21_V_per_m2": -5.56, "asymmetry": 0.3, "isotope": "33S", "quadrupole_coupling_size_MHz": 9.33, "highest_NQR_line_MHz": 4.74}, "S5": {"Vzz_1e21_V_per_m2": -3.48, "asymmetry": 0.62, "isotope": "33S", "quadrupole_coupling_size_MHz": 5.84, "highest_NQR_line_MHz": 3.1}}}, "structure": {"cell": {"a": 10.112, "b": 10.195, "c": 15.135, "beta": 89.21}, "sites": [["Al", "8f", 0.1169, 0.2461, 0.1624], ["Al", "8f", 0.123, 0.0075, 0.8267], ["Sn", "8f", 0.072, 0.4269, 0.5625], ["Sn", "8f", 0.231, 0.3015, 0.3813], ["S", "4e", 0, 0.3808, 0.25], ["S", "4e", 0, 0.8548, 0.25], ["S", "8f", 0.0266, 0.136, 0.4232], ["S", "8f", 0.2436, 0.3821, 0.0781], ["S", "8f", 0.2465, 0.3815, 0.7608]], "relaxed_in": "r²SCAN+rVV10", "starting_structure": "a calculated one from the Alexandria database"}, "ground_state": {"method": "r²SCAN+rVV10", "program": "dft", "energy_above_hull_meV_per_atom": 104, "magnetic_order": "none"}, "notes_on_the_results": {"notes": ["By Löwdin's projections, Al1's p orbital along the axis of Vzz holds 0.53 electrons, and the two across it 0.55 each on average; Al2's p orbital along the axis of Vzz holds 0.56 electrons, and the two across it 0.53 each on average. These counts move charge from anions to cations, so they compare only between sites with like neighbours, and to about 0.03 electron. In our tests an imbalance of under 0.2 electron followed the gradient poorly.", "Where the asymmetry is near 1, Vzz's sign and axis say little.", "The remaining notes are on the crystal's structure and ground state.", "Started from a learned potential's guess instead, DFT relaxes the crystal into another form, with space group C2/c and 24.64 Å³ per atom, which is 26 meV per atom lower, and which the energy above the hull doesn't count.", "In r²SCAN+rVV10, a gap as narrow as this crystal's is often half the real one, or less."]}, "run_times": {"this_property": ["r²SCAN+rVV10 single point with electric field gradients (32 atoms, 48 k-points): 28 s on 16 vCPUs (Intel Xeon).", "r²SCAN+rVV10 single point (32 atoms, 48 k-points): 39 s on 16 vCPUs (Intel Xeon).", "Together these used 18 vCPU-minutes."]}}